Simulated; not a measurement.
{"formula": "ScAl2F9", "space_group": "P-3m1", "property": "orbital make-up of the electronic states", "method": {"name": "r²SCAN, with Löwdin's projections of the states", "program": "our DFT code", "known_error": "In our tests on 61 crystals, our DFT code and VASP agreed within 0.05 eV on a centre and 1 point on a share nine times in ten, but another choice of orbitals often changes a share by 10 to 60% of itself, and typically moves a centre by 0.1 eV, or by 0.3 for an early metal's d and 0.7 for a metal's p."}, "notes": ["Our DFT code projects the states on free atoms' orbitals, made orthogonal by Löwdin's method, and our own script averages over energy, so counts and shares are approximate.", "A shell's centre is the mean energy of the middle 80% of its filled states, over all its element's atoms, and its marks are the means around their 10% and 90% points. Its count includes its share of the bonds, so a formally empty shell has one too.", "What a shell has below the lowest energy that is counted, as in the 2s bands of N, O and F, is left out, so its count can be short.", "Energies are from the valence-band top, and states are counted down to −12 eV. A shell may have gaps between its marks, so its centre is a mean and needn't be a level. Weight in a distant band can pull a mark far out, and the centre too.", "The shares of the highest filled and the lowest empty state are means over any states that are degenerate with them. Those within 0.3 eV can differ, since a flatter band nearby can outweigh that state.", "The rest of the states lies in shells that aren't named, such as most elements' outer s, or in no orbital, as between the atoms. Most metals' empty p shells aren't projected on, so their neighbours' counts and shares take in part of that weight.", "The d shell of Sc is wide enough to take in part of the neighbours' states, so its weight in the filled states can be too high.", "The remaining notes are on the crystal's structure and ground state.", "The gap of a halide in r²SCAN is typically 25 to 35% too narrow, by our tests."], "structure": {"cell": {"a": 5.269, "c": 6.531}, "sites": [["Sc", "1a", 0, 0, 0], ["Al", "2d", "1/3", "2/3", 0.3471], ["F", "3f", 0.5, 0, 0.5], ["F", "6i", 0.1749, 0.8251, 0.1843]], "relaxed_in": "r²SCAN", "starting_structure": "a calculated one, made by putting other elements into a structure from the Materials Project or the Crystallography Open Database and relaxing it with the learned potential PET-OMat"}, "values": {"filled_shells": {"Sc 3d": {"electrons_per_atom": 1.0, "centre_eV": -2.5, "lower_mark_eV": -4.1, "upper_mark_eV": -1.0}, "Al 3p": {"electrons_per_atom": 0.5, "centre_eV": -3.39, "lower_mark_eV": -4.4, "upper_mark_eV": -1.6}, "F 2p": {"electrons_per_atom": 5.7, "centre_eV": -1.82, "lower_mark_eV": -4.0, "upper_mark_eV": -0.4}}, "shares_within_0.3_eV_of_the_valence_band_top_percent": {"F 2p": 100}, "shares_within_0.3_eV_of_the_conduction_band_bottom_percent": {"Sc 3d": 89, "F 2p": 8, "Al 3p": 1, "the rest": 2}, "shares_of_the_highest_filled_state_percent": {"F 2p": 100}, "shares_of_the_lowest_empty_state_percent": {"Sc 3d": 89, "F 2p": 8, "Al 3p": 1, "the rest": 2}}, "ground_state": {"method": "r²SCAN", "program": "our DFT code", "energy_above_hull_meV_per_atom": 15, "magnetic_order": "none"}, "run_times": {"this_property": ["Our DFT code, r²SCAN single point with density of states (12 atoms, 144 k-points, 1,296-point k-mesh for the density of states): 9 s on 16 vCPUs (AMD EPYC)."]}}